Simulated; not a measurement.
{"formula": "Tl2SnO3", "space_group": "Pnma", "property": "effective masses", "method": {"name": "r²SCAN without spin–orbit coupling or phonons, as the bare bands' conductivity masses, averaged over each edge's carriers at 300 K", "program": "The DFT code and BoltzTraP2 26.3.1", "known_error": "In our tests against HSE06 with spin–orbit coupling, r²SCAN's mean masses were 8% off for the electrons of 12 semiconductors and 13% off for the holes of nine, which were mostly too light."}, "notes": ["A carrier's mass is the harmonic mean over directions.", "The distance to the next band is the least at one k-point, among the states within 0.1 eV of the edge.", "Spin–orbit coupling on its heavy atoms can change the masses markedly.", "Coordinates of k are in the reciprocal axes of the conventional cell.", "The remaining notes are on the crystal's structure and ground state.", "The gap in r²SCAN is typically 20 to 30% too narrow, by our tests."], "caution": "Some of these results are doubtful; see the notes after them.", "values": {"electron_mass_mₑ": 0.34, "electron_masses_by_direction_mₑ": {"along b": 0.32, "along c": 0.33, "along a": 0.35}, "electron_density_of_states_mass_mₑ": 0.33, "effective_density_of_conduction_states_at_300_K_per_cm3": 4.8e+18, "conduction_bottom_at": "Γ", "distance_to_the_next_conduction_band_eV": 0.12, "hole_mass_mₑ": 0.74, "hole_masses_by_direction_mₑ": {"along b": 0.32, "along a": 1.9, "along c": 2.5}, "hole_density_of_states_mass_mₑ": 2.6, "effective_density_of_valence_states_at_300_K_per_cm3": 1e+20, "valence_top_at": "near k = (0.26, 0.46, 0)", "distance_to_the_next_valence_band_eV": 0.0}, "structure": {"cell": {"a": 10.265, "b": 3.247, "c": 12.603}, "sites": [["Tl", "4c", 0.1416, 0.25, 0.1063], ["Tl", "4c", 0.2975, 0.25, 0.3469], ["Sn", "4c", 0.0348, 0.25, 0.6102], ["O", "4c", 0.049, 0.25, 0.3115], ["O", "4c", 0.2046, 0.25, 0.692], ["O", "4c", 0.3945, 0.25, 0.0123]], "relaxed_in": "r²SCAN", "starting_structure": "a calculated one from the Materials Project"}, "ground_state": {"method": "r²SCAN", "program": "dft", "energy_above_hull_meV_per_atom": 0, "magnetic_order": "none"}, "notes_on_the_results": {"notes": ["A check of the slopes at some points suggests that the interpolation makes the holes about 7% too light."]}, "run_times": {"this_property": ["r²SCAN single point with band energies, 6 runs (24 atoms, 24 k-points): from 12 s (bands at 36 k-points) to 56 s (bands at 320 k-points) on 16 vCPUs (AMD EPYC), summing to 3.4 min.", "r²SCAN single point with band energies (24 atoms, 24 k-points, bands at 1 k-point): 18 s on 4 vCPUs (AMD EPYC).", "BoltzTraP2, band interpolation and Boltzmann transport (24 atoms, 8 bands, 659 irreducible k-points): 13 s on 4 vCPUs (Intel Xeon).", "Together these used 56 vCPU-minutes."]}}